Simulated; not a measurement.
{"formula": "SrAg4As2", "space_group": "R-3m", "property": "relaxed structure and formation energy", "method": {"name": "r²SCAN", "program": "dft", "known_error": "On compounds other than oxides and halides in our tests, it missed measured formation enthalpies by 0.06 eV per atom and volumes by 1.6% on average. Its competing phases and elements may have used any of our builds. Put on one zero, their energies agreed within 0.13 meV per atom in nine of ten, but about one magnetic run in fifty ended in another state."}, "notes": ["A learned potential took the relaxation's first steps, and DFT finished it. No distortion of lower symmetry was looked for, except any that an order of spins or orbitals brings, so the crystal may be unstable against one.", "The hull is built from a list of measured and predicted phases of these elements, in the same method. Most of those were relaxed by a learned potential and then loosely by DFT, which in a few left the potential's cell as it was.", "In our tests the cohesive energies of 22 transition metals missed by 0.4 eV per atom on average, and a compound carries its elements' errors in proportion.", "The states at the Fermi level are averaged over about 0.1 eV.", "A label such as Ag1 counts that element's sites, in the structure's order.", "The formation energy is relative to fcc Sr (ferromagnetic in r²SCAN, unlike the real metal; the moments lower that metal by about 8 meV per Sr atom), fcc Ag and black As (not its usual form)."], "values": {"formation_energy_eV_per_atom": -0.382, "energy_above_hull_meV_per_atom": 24, "cohesive_energy_eV_per_atom": 3.1, "band_gap_eV": 0.0, "states_at_fermi_level_per_eV_per_atom": 0.08, "unenhanced_sommerfeld_coefficient_mJ_per_K2_per_mol_of_atoms": 0.19, "density_g_per_cm3": 7.56, "volume_Å3_per_atom": 21.0, "magnetic_order": "none", "dimensions_of_bonding": 3, "is_polar": false, "nearest_neighbours_Å": {"Ag–As": 2.69, "Sr–As": 3.24}, "neighbours": {"Sr": "6 As at 3.24 Å [SrAs₆ octahedron]", "Ag1": "4 As (1 at 2.69 and 3 at 3.12 Å) and 6 Ag (3 at 2.83 and 3 at 2.89 Å) [AgAs₄ tetrahedron, uneven bonds, angles 94 to 122°]", "Ag2": "3 As at 2.69 Å and 7 Ag (3 at 2.89, 1 at 3.36 and 3 at 3.43 Å)", "As": "7 Ag (4 at 2.69 and 3 at 3.12 Å) and 3 Sr at 3.24 Å"}, "shortest_distances_of_other_pairs_Å": {"Sr–Ag": 3.54}, "lowest_mixture_of_other_formulas": [{"formula": "Ag", "share_of_atoms": 0.5}, {"formula": "SrAs3", "space_group": "C2/m", "share_of_atoms": 0.286, "formation_energy_eV_per_atom": -0.731, "structure_is_from": "the Materials Project"}, {"formula": "SrAgAs", "space_group": "P6_3/mmc", "share_of_atoms": 0.214, "formation_energy_eV_per_atom": -0.923, "structure_is_from": "the Materials Project"}], "energy_above_that_mixture_meV_per_atom": 24}, "structure": {"cell": {"a": 4.576, "c": 24.315}, "sites": [["Sr", "3a", 0, 0, 0], ["Ag", "6c", 0, 0, 0.1457], ["Ag", "6c", 0, 0, 0.4309], ["As", "6c", 0, 0, 0.2562]], "relaxed_in": "r²SCAN", "before_relaxation": {"source": "a guess, made by putting other elements into another crystal's structure, and relaxing or resizing it with learned potentials", "space_group": "R-3m", "cell": {"a": 4.592, "c": 24.348}, "sites": [["Sr", "3a", 0, 0, 0], ["Ag", "6c", 0, 0, 0.1455], ["Ag", "6c", 0, 0, 0.4313], ["As", "6c", 0, 0, 0.2565]]}}, "notes_on_the_results": {"notes": ["Through its 6 As, Sr shares faces with 2 Ag, edges with 6 Sr and 6 Ag, and corners with 24 Ag. Through its 4 As, Ag1 shares a face with 1 Sr, edges with 6 Ag, and corners with 9 Sr and 12 Ag (Ag–As–Ag 79 to 137°). Through its 3 As, Ag2 shares edges with 3 Sr and 3 Ag, and corners with 3 Sr and 12 Ag (Ag–As–Ag 79 to 137°).", "Another structure of this formula, one from Alexandria in space group P4_2/mnm, lies 17 meV per atom below the crystal. That structure has a formation energy of −0.400 eV per atom and 20.6 Å³ per atom, and is listed with 14 atoms in its primitive cell. On its own mesh of k-points, that structure's gap is zero in r²SCAN.", "The relaxed crystal is itself among the listed phases, one built by analogy with a form of SrAg₄Sb₂.", "No lower state came from starting with parallel spins.", "It has no gap, as the valence and conduction bands overlap, by at least 0.31 eV."]}, "run_times": {"relaxation_and_ground_state": ["The learned potential PET-MAD, first guess at the structure, which DFT may not use (7 atoms): 16 s on 4 vCPUs (AMD EPYC).", "r²SCAN single point, 5 runs (7 atoms): from 5 s (256 k-points, light settings) to 14 s (722 k-points) on 4 vCPUs (AMD EPYC), summing to 39 s.", "r²SCAN relaxation (7 atoms, 256 k-points, 4 steps): 12 s on 4 vCPUs (AMD EPYC).", "r²SCAN single point with band energies, 2 runs (7 atoms, 392 k-points): 12 s (bands at 8 k-points) and 17 s (bands at 154 k-points) on 4 vCPUs (AMD EPYC).", "r²SCAN single point with band energies (7 atoms, 392 k-points, bands at 522 k-points): 12 s on 16 vCPUs (AMD EPYC).", "Together these used 9.6 vCPU-minutes."]}}